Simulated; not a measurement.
{"material": "C2/c Pd₅B₂(100) on Fm-3m PaN(110)", "family": "joints between two conductors", "design": {"substrate": "PaN", "film": "Pd5B2", "fit": 1}, "method": "One abrupt interface between two stoichiometric slabs in vacuum, at 0 K, with the film strained to the substrate. Indices are on the axes of each space group's standard setting. Each crystal was relaxed beforehand in r²SCAN+rVV10 in VASP. The learned potential PET-MAD ranked its faces and endings, and with D3 chose the arrangement, and but for magnetic metals and some other magnets set the film's thinning and inner displacements and each slab's far face, which DFT holds as they are. r²SCAN+rVV10 in our DFT code (PAW, 480 eV, dipole correction) relaxed up to 6 Å on each side of the interface, and the same atoms of each slab alone, for up to three pairs of endings. The values are those of the pair with the highest work of separation less the cost of its two cuts, which is the potential's less what the bare slabs gain in DFT.", "check_against_measurements": {"summary": "The works were compared with published values for 30 pairs. The 6 pairs of solid elements, whose values rest on estimated surface energies, were 0.27 J/m² off (root mean square), but the 24 of a metal on a carbide, nitride or boride, mostly measured as liquid drops and then raised by 28% (the median by which the solid metals' calculated surface energies exceed their liquids' measured surface tensions), were 1.3 J/m² too high on average, and their differences hardly beat predicting none (1.15 against 1.26 J/m²). The work functions of 41 faces, nearly all of elements, were 0.31 eV off, and 0.11 eV too low on average. Works between other compounds, and the distance, are unchecked. About a fifth of the library was added after this comparison: most of its magnets, ordered alloys and semimetals, every crystal of over 24 atoms, and those with Pr, Nd or a noble gas.", "properties": {"work of separation": {"bar": "missed, with an error in a change of 1.18 J/m², against a bar of 0.45 and 1.44 for predicting no change", "least_change_taken_as_resolved": "1.45 J/m²"}, "contact potential": {"bar": "missed, with an error in a change of 0.41 eV, against a bar of 0.30 and 0.82 for predicting no change", "least_change_taken_as_resolved": "0.45 eV"}}}, "warnings": ["Nothing tests how far the two crystals would react in time, or whether this interface could be grown. Other faces, endings or oxygen contents can give very different values."], "substrate": {"formula": "PaN", "space_group": "Fm-3m", "lattice_lengths_A": [4.935, 4.935, 4.935], "face": "(110)", "cells_in_the_ending": 1, "outer_planes_before_relaxing": "PaN, PaN at 1.7 Å", "on_the_relaxed_bare_face": "each element's outermost atom lies at a depth of 0.0 Å for Pa and 0.2 Å for N", "bare_work_function_eV": 2.81}, "film": {"formula": "Pd5B2", "space_group": "C2/c", "lattice_lengths_A": [12.818, 4.963, 5.477], "face": "(100)", "cells_in_the_ending": 1, "outer_planes_before_relaxing": "Pd₂, Pd₂B₂ at 1.3 Å, Pd₂ at 2.7 Å", "on_the_relaxed_bare_face": "each element's outermost atom lies at a depth of 0.0 Å for Pd and 1.3 Å for B", "note": "The lattice lengths are the unstrained crystal's, and the bare levels the strained film's.", "bare_work_function_eV": 4.47}, "fit": "2 cells of Pd₅B₂(100) on 3 of PaN(110), with [010] along [001], in 51.7 Å² and 98 atoms; the film is strained by −0.5% and −4.4% in the plane and +2.8% along its normal", "values": {"work_of_separation_J_per_m2": 3.42, "shortest_distance_across_A": 2.12, "contact_potential_eV": 1.66}, "standard_errors": {"contact_potential_eV": 0.08, "shortest_distance_across_A": 0.01}, "definitions": {"work_of_separation_J_per_m2": "The energy to part the interface into two relaxed slabs, with the film still strained.", "shortest_distance_across_A": "The shortest distance between an atom of the substrate and one of the film.", "contact_potential_eV": "The film's work function less the substrate's, on the bare faces that join.", "standard_errors": "Rough allowances for tied endings, a field in a slab, charge in r²SCAN's bands or a semimetal's gap on the k-mesh. They aren't statistical, and leave out the method's own error."}, "search": ["the learned potential PET-MAD, with D3's dispersion, relaxed 30 placings of 3 pairs of endings, and has a work of separation of 3.69 J/m² for this one", "PaN ends, before relaxing and in one cell of its face, in PaN, PaN at 1.7 Å", "Pd₅B₂ ends, before relaxing and in one cell of its face, in Pd₂, Pd₂B₂ at 1.3 Å, Pd₂ at 2.7 Å"], "other_endings": ["in the same DFT with Pd₅B₂ ending in Pd₂, Pd₂B₂ at 1.4 Å, Pd₂ at 2.7 Å, which ranks 0.02 J/m² behind: contact potential +1.50 eV and work of separation 3.42 J/m², with a bare work function of 4.31 eV for Pd₅B₂ and Pd–N nearest across (its joined cell's furthest atom, of N, moved 0.38 Å)", "in the same DFT with Pd₅B₂ ending in Pd₂B₂, Pd₂ at 1.5 Å, Pd₂ at 2.4 Å, which ranks 0.48 J/m² behind: contact potential +1.97 eV and work of separation 2.95 J/m², with a bare work function of 4.78 eV for Pd₅B₂ and Pd–N nearest across (its joined cell's furthest atom, of B, moved 0.57 Å)", "another pair of endings ties with the first, in this ranking or in the potential's alone, so its values could have come first"], "bonding": "shortest distance across 2.12 Å (Pd–N, the film's atom first); contacts within 1.17 times their covalent radii and 0.7 Å of both atoms' shortest: Pd–N 7.7 per nm² at 2.12–2.29 Å, Pd–Pa 15.5 per nm² at 2.76–3.39 Å, B–Pa 1.9 per nm² at 3.32 Å", "structure": {"cell_A": [[0.0, 4.935, 0.0], [-10.469, 0.0, 0.0], [0.0, 0.0, 38.4]], "symbols": "Pa N Pa N Pa N Pa N Pa N Pa N Pa N Pa N Pa N Pa N Pa N Pa N Pa N Pa N Pa N Pa N Pa N Pa N Pa N Pa N Pa N Pd Pd B B Pd Pd Pd Pd B B Pd Pd Pd Pd Pd Pd B B Pd Pd Pd Pd B B Pd Pd Pd Pd Pd Pd B B Pd Pd Pd Pd B B Pd Pd Pd Pd Pd Pd B B Pd Pd Pd Pd B B Pd Pd Pd Pd", "substrate_atoms": 42, "positions_from_the_learned_potential_A": [[-6.97, 4.9, 7.3], [-6.98, 2.54, 7.43], [-5.23, 2.45, 8.86], [-5.24, 4.93, 8.84], [-6.97, 0.0, 10.66], [-6.98, 2.48, 10.75], [-5.23, 2.47, 12.42], [-5.23, 4.94, 12.42], [-6.98, 4.92, 14.17], [-7.0, 2.46, 14.12], [-5.24, 2.46, 15.88], [-5.25, 0.0, 16.1], [-7.0, 4.79, 17.76], [-6.97, 2.55, 17.26], [-3.48, 4.9, 7.3], [-3.49, 2.54, 7.43], [-1.74, 2.45, 8.86], [-1.75, 4.93, 8.84], [-3.48, 0.0, 10.66], [-3.49, 2.48, 10.75], [-1.74, 2.47, 12.42], [-1.74, 4.94, 12.42], [-3.49, 0.01, 14.17], [-3.49, 2.5, 14.11], [-1.74, 2.48, 15.91], [-1.75, 0.01, 16.1], [-3.5, 0.13, 17.74], [-3.51, 2.39, 17.27], [-10.46, 4.9, 7.3], [-10.46, 2.54, 7.43], [-8.72, 2.45, 8.86], [-8.73, 4.93, 8.84], [-10.46, 0.0, 10.66], [-10.47, 2.48, 10.75], [-8.72, 2.47, 12.42], [-8.72, 4.94, 12.42], [-0.0, 4.93, 14.18], [-0.01, 2.47, 14.13], [-8.73, 2.43, 15.92], [-8.74, 4.92, 16.08], [-10.46, 4.9, 17.78], [-0.02, 2.57, 17.32], [-1.0, 0.55, 31.1], [-8.85, 4.29, 31.1], [-9.59, 1.18, 30.59], [-1.74, 3.65, 30.59], [-7.98, 2.02, 29.69], [-0.13, 2.82, 29.69], [-9.94, 0.37, 28.56], [-2.09, 4.47, 28.56], [-8.42, 0.95, 27.25], [-0.57, 3.9, 27.24], [-1.33, 1.95, 27.11], [-9.19, 2.9, 27.11], [-2.1, 4.55, 25.82], [-9.95, 0.31, 25.82], [-0.21, 2.89, 24.59], [-8.07, 1.96, 24.59], [-8.84, 3.9, 24.31], [-0.98, 0.96, 24.32], [-2.02, 4.45, 23.1], [-9.87, 0.38, 23.08], [-9.26, 2.85, 22.09], [-1.4, 1.99, 22.07], [-2.42, 3.42, 20.93], [-10.26, 1.46, 20.82], [-0.59, 4.43, 20.58], [-8.45, 0.4, 20.47], [-1.24, 2.03, 19.32], [-9.05, 2.83, 19.37], [-6.24, 0.55, 31.1], [-3.62, 4.29, 31.1], [-4.36, 1.18, 30.59], [-6.97, 3.65, 30.59], [-2.75, 2.02, 29.69], [-5.37, 2.82, 29.69], [-4.7, 0.37, 28.56], [-7.32, 4.47, 28.56], [-3.19, 0.95, 27.25], [-5.81, 3.9, 27.24], [-6.57, 1.95, 27.11], [-3.95, 2.9, 27.11], [-7.34, 4.55, 25.82], [-4.72, 0.31, 25.82], [-5.45, 2.89, 24.61], [-2.82, 1.96, 24.59], [-3.62, 3.9, 24.33], [-6.24, 0.95, 24.34], [-7.26, 4.47, 23.07], [-4.65, 0.41, 23.1], [-4.04, 2.88, 22.12], [-6.67, 2.01, 22.09], [-7.65, 3.41, 20.84], [-5.03, 1.45, 20.93], [-5.82, 4.48, 20.51], [-3.18, 0.43, 20.59], [-6.4, 2.05, 19.39], [-3.83, 2.84, 19.43]], "relaxed_positions_A": [[-6.97, 4.9, 7.3], [-6.98, 2.54, 7.43], [-5.23, 2.45, 8.86], [-5.24, 4.93, 8.84], [-6.97, 0.0, 10.66], [-6.98, 2.48, 10.75], [-5.23, 2.47, 12.42], [-5.23, 4.94, 12.42], [-6.98, 4.92, 14.19], [-6.98, 2.44, 14.16], [-5.23, 2.46, 15.9], [-5.24, -0.02, 16.04], [-7.01, 4.78, 17.74], [-7.0, 2.54, 17.31], [-3.48, 4.9, 7.3], [-3.49, 2.54, 7.43], [-1.74, 2.45, 8.86], [-1.75, 4.93, 8.84], [-3.48, 0.0, 10.66], [-3.49, 2.48, 10.75], [-1.74, 2.47, 12.42], [-1.74, 4.94, 12.42], [-3.49, 0.02, 14.18], [-3.48, 2.49, 14.16], [-1.74, 2.5, 15.91], [-1.75, 0.01, 16.05], [-3.5, 0.12, 17.72], [-3.46, 2.68, 17.33], [-10.46, 4.9, 7.3], [-10.46, 2.54, 7.43], [-8.72, 2.45, 8.86], [-8.73, 4.93, 8.84], [-10.46, 0.0, 10.66], [-10.47, 2.48, 10.75], [-8.72, 2.47, 12.42], [-8.72, 4.94, 12.42], [-0.0, 4.93, 14.19], [-0.0, 2.46, 14.13], [-8.74, 2.43, 15.89], [-8.72, 4.9, 16.03], [-10.44, 4.92, 17.73], [-0.0, 2.52, 17.45], [-1.02, 0.52, 31.08], [-8.87, 4.27, 31.07], [-9.61, 1.16, 30.56], [-1.76, 3.63, 30.56], [-8.01, 2.0, 29.66], [-0.16, 2.8, 29.66], [-9.96, 0.35, 28.53], [-2.11, 4.45, 28.53], [-8.44, 0.92, 27.23], [-0.59, 3.88, 27.22], [-1.36, 1.93, 27.08], [-9.21, 2.88, 27.08], [-2.12, 4.52, 25.8], [-9.97, 0.28, 25.8], [-0.23, 2.86, 24.55], [-8.09, 1.94, 24.54], [-8.85, 3.87, 24.27], [-0.99, 0.94, 24.28], [-2.04, 4.46, 23.07], [-9.89, 0.31, 23.04], [-9.22, 2.77, 22.01], [-1.36, 1.99, 22.02], [-2.41, 3.39, 20.86], [-10.27, 1.43, 20.71], [-0.57, 4.39, 20.56], [-8.44, 0.37, 20.44], [-1.29, 2.02, 19.23], [-9.07, 2.81, 19.24], [-6.26, 0.52, 31.08], [-3.64, 4.27, 31.07], [-4.38, 1.16, 30.56], [-6.99, 3.63, 30.56], [-2.77, 2.0, 29.66], [-5.39, 2.8, 29.66], [-4.73, 0.35, 28.53], [-7.34, 4.45, 28.53], [-3.21, 0.92, 27.23], [-5.83, 3.88, 27.22], [-6.59, 1.93, 27.08], [-3.98, 2.88, 27.08], [-7.36, 4.52, 25.8], [-4.74, 0.28, 25.8], [-5.48, 2.86, 24.56], [-2.84, 1.94, 24.56], [-3.63, 3.87, 24.31], [-6.25, 0.93, 24.3], [-7.28, 4.49, 23.02], [-4.67, 0.34, 23.06], [-3.99, 2.82, 22.1], [-6.62, 2.03, 22.06], [-7.65, 3.37, 20.74], [-5.02, 1.44, 20.87], [-5.79, 4.46, 20.49], [-3.15, 0.41, 20.61], [-6.41, 2.01, 19.34], [-3.86, 2.79, 19.41]], "largest_force_eV_per_A": 0.036}, "run_times": ["structure search with the learned potential PET-MAD and D3 (98 atoms): 133 s on 16 vCPUs (Intel Xeon).", "r²SCAN+rVV10 relaxation of a slab in our DFT code, 4 runs (42 to 98 atoms): 597 to 3,329 s each on 16 vCPUs (Intel Xeon).", "r²SCAN+rVV10 single point of a slab in our DFT code, 4 runs (42 to 98 atoms): 281 to 2,892 s each on 16 vCPUs (AMD EPYC, Intel Xeon).", "r²SCAN+rVV10 relaxation of a slab in our DFT code, 3 runs (56 atoms): 58 to 144 s each on 16 vCPUs (Intel Xeon).", "r²SCAN+rVV10 single point of a slab in our DFT code, 3 runs (56 atoms): 151 to 181 s each on 16 vCPUs (Intel Xeon)."]}